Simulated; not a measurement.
{"kind": "the pinning of a ferroelectric domain wall by a point defect", "material": "Hf₀.₅Zr₀.₅O₂ (ordered, in planes that alternate along c)", "phase": "the polar orthorhombic phase (Pca2₁), with its long axis a, its polar and spacer layers of oxygen stacked along b, and its polar axis c. Its non-polar parent is taken as the cubic fluorite", "condition": "a bulk crystal strained across its polar axis, by +1% in both directions, with c relaxed, as in a film", "wall": "180° wall on (010), with the tetragonal pattern reversed and the polar layers in register, which is locally Pbca", "domains": "B is A under the operation (a,b,−c) about a cation's site of the cubic fluorite. The tetragonal pattern is the oxygen columns' alternating shift along a.", "route": "As the wall moves, the threefold oxygens pass through the cations' plane, into the next tetrahedron along c. A layer that is half switched shears towards the monoclinic phase, and isn't counted as a form of this wall.", "defect": "N in place of O, with a charge of −1", "site": "at (0.25, 0.75, 0.25) of the non-polar parent's cell. The oxygen's site has 3 cation neighbours in A and 3 in B", "method": "Plane-wave PAW DFT at 0 K, with no applied field and no zero-point energy, in our DFT code, whose builds are named with the runs below. The main method is r²SCAN+rVV10, on whose forces the structures were relaxed. The periodic cell has 168 sites and two walls, and is 36 Å long. Its vectors are held at the clean cell's, midway through a step. The defect repeats every 7.3 Å along the wall, one to 53 Å², and every energy is for that area. A uniform background balances its charge, with no correction. Its images make a charged sheet, whose field can attract a wall that is more polarisable than a domain. One wall was put at 4 places, 5.1 Å apart. At each, the defect began on its own site, wherever the switching had carried that, and its diffusion wasn't searched. Deep in a domain the defect lies 12.7 Å or more from either wall. Each time DFT relaxed it, the learned potential PET-MAD then relaxed 11 shaken copies, and DFT tried the lowest other forms that it found, and those from the wall's other places, if any. PET-MAD also relaxed up to 12 starts each time with one nearby oxygen moved by about 1 Å. DFT tried up to three low forms from those, and any like forms from the other places, short of a hop, which lowered none of the structures. Switching carries the defect along, and a wall that leaves it behind wasn't calculated. A wall's stated distance leaves out any slide or lean of under a fifth of a step. At its lowest place, the host's moves and any empty site count from a clean cell whose wall lies only about there, which can shift them by 0.1 Å or more. A climbing elastic band joins each place to the next. It began on the clean wall's path, and on another too where PET-MAD found a lower one from other orders of the moving rows. The values in r²SCAN, PBEsol, LDA and HSE06 are single points on the main method's structures, stretched to each one's own lattice, which tend to agree better than separate relaxations would. Our DFT code's energies are on a shifted 2×2×1 k-mesh, at a cutoff of 540 eV (510 in HSE06). Its search for lower electronic states was on for each of those points, which were closed shells, without spin.", "numerical_checks": "For 55 cases in AlN, GaN and ZnO, a cell of 1.5 or 2 times the area, with longer columns, changed 54 bindings by 0.012 eV on average (7% of their mean size, and 0.15 eV at most, though some under 0.04 eV rose by half or more), and one by 0.22 eV, or 46% (GaN's N vacancy with a charge of +3, which took another form in the wider cell). But the barrier through the defect, less the clean wall's, fell in 46 of the 47 that have one, on average by about 100% of its mean size, and in nine enough to change its sign. For three defects in PbTiO₃, at 2.25 times the area, those two changes were 27% and 87%. For six at HfO₂'s Pbca wall, at twice the area, they were 7% and 104%, and for a charged vacancy the second changed sign. At another of HfO₂'s (010) walls three bindings fell by 8 to 38%, most for a charged vacancy that had held the wall partway through a step. So barriers, and such bindings, hold only for the cell that is named. Other walls of fluorites, and the niobates, hadn't been compared so. In 16 cases VASP's bindings on the same structures differed by 4% on average. Three times as many shaken copies changed none of 15 defects in AlN, HfO₂ and PbTiO₃ by over 1 meV, but shakes can miss a lower form altogether. Only fluorites can have had such starts, and the method says if they did. ", "series": ["The 180° wall on (010), with the tetragonal pattern reversed and the polar layers in register, which is locally Pbca, moving so that the threefold oxygens pass through the cations' plane, into the next tetrahedron along c, in Hf₀.₅Zr₀.₅O₂ (ordered, in planes that alternate along c), a bulk crystal strained across its polar axis, by +1% in both directions, with c relaxed, as in a film, with a defect at (0.25, 0.75, 0.25) of the non-polar parent's cell, in a supercell of 168 sites, changing the defect", "The 180° wall on (010), with the tetragonal pattern reversed and the polar layers in register, which is locally Pbca, moving so that the threefold oxygens pass through the cations' plane, into the next tetrahedron along c, in Hf₀.₅Zr₀.₅O₂ (ordered, in planes that alternate along c), with N in place of O, with a charge of −1, at (0.25, 0.75, 0.25) of the non-polar parent's cell, changing the biaxial strain"], "lab_check": "No measured wall energy, barrier or binding energy was found for HfO₂ or ZrO₂, so these values are unchecked. Of the first twelve 180° walls calculated in Hf₀.₅Zr₀.₅O₂, the main method's lowest is the one that is locally Pbca, which is the one that has been imaged (PMC8814215). That is a weak test, since earlier calculations agree. A preprint's line scans find more La at two of HfO₂'s walls than in the domains (arXiv:2603.15041), and our mark, set beforehand, was that La paired with a vacancy binds by over 0.05 eV at more than half of the walls. It does so at four of the six that were calculated, one of them by only 0.07 eV, and the other two give no binding, since the vacancy hops. That too is weak, as it tests only a sign, and our rule for telling a hop was settled after those runs.", "frame": "The wall lies in the xy plane, with the domain A above it and B below, and a step moves it upwards, so that B grows. From the non-polar parent, A's cations are shifted against its anions towards +x, and B's towards −x, and at a 90° wall both towards +z as well. A row is a line of atoms along x.", "meanings": "The binding energy is how far the lowest of the wall's places lies below the defect deep in the domain that it prefers. It's about zero or negative for a defect that repels the wall. It's counted from the named site, and another may be far lower even in a domain. The highest climb is the largest rise from any place to a later one as the wall passes, where steps beyond those calculated are taken to have the clean barrier.", "binding_energy_eV": {"r²SCAN+rVV10": 0.057, "r²SCAN": 0.063, "PBEsol": 0.056, "LDA": 0.051, "HSE06": 0.066}, "energy_deep_in_B_less_that_deep_in_A_eV": {"r²SCAN+rVV10": 0.0, "r²SCAN": 0.0, "PBEsol": 0.0, "LDA": 0.0, "HSE06": 0.0}, "clean_wall's_barrier_eV": {"r²SCAN+rVV10": 0.78, "r²SCAN": 0.82, "PBEsol": 0.762, "LDA": 0.783, "HSE06": 0.897}, "barrier_of_the_step_through_the_defect_upwards_and_downwards_eV": {"r²SCAN+rVV10": [0.773, 0.831], "r²SCAN": [0.821, 0.886], "PBEsol": [0.759, 0.814], "LDA": [0.77, 0.82], "HSE06": [0.898, 0.965]}, "highest_climb_to_pass_the_defect_upwards_and_downwards_eV": {"r²SCAN+rVV10": [0.838, 0.868], "r²SCAN": [0.883, 0.919], "PBEsol": [0.817, 0.849], "LDA": [0.834, 0.863], "HSE06": [0.963, 1.003]}, "agreement": "The methods agree on the sign of the defect's binding energy to the wall, and span 23% of the largest value. The methods agree on the sign of the barrier of the step through the defect, as the mean of its two directions, less the clean wall's, and span 66% of the largest value. The methods agree on the sign of the highest climb to pass the defect, in the harder direction, less the clean wall's barrier, and span 25% of the largest value.", "as_the_wall_passes": {"states": ["defect deep in A", "wall 7.6 Å below the defect", "top of band 1", "wall 2.6 Å below the defect", "top of band 2", "wall 2.5 Å above the defect", "top of band 3", "wall 7.6 Å above the defect", "defect deep in B"], "energies_eV": {"r²SCAN+rVV10": [0.0, 0.001, 0.811, 0.0, 0.774, -0.057, 0.754, -0.007, 0.0], "r²SCAN": [0.0, 0.002, 0.856, 0.002, 0.823, -0.063, 0.791, -0.009, 0.0], "PBEsol": [0.0, 0.001, 0.793, 0.0, 0.758, -0.056, 0.737, -0.007, 0.0], "LDA": [0.0, 0.0, 0.812, 0.0, 0.77, -0.051, 0.76, -0.005, 0.0], "HSE06": [0.0, 0.003, 0.936, 0.0, 0.898, -0.066, 0.868, -0.009, 0.0]}}, "in_r²SCAN+rVV10": {"clean_wall_energy_mJ_per_m2": -9, "single_domain": {"lattice_Å": {"a": 5.303, "b": 5.089, "c": 5.032}, "tensile_stress_GPa": {"a": 4.4, "b": 4.6, "c": 0.0}, "change_of_polarisation_as_the_wall_passes_by_Berry_phases_µC_per_cm2": 136.8}, "deep_in_A": {"N in place of O": {"distances_to_the_nearest_counter_ions_Å": [2.01, 2.07, 2.08, 3.19], "Bader_charge": -1.69}, "furthest_move_of_a_host_atom": "O, by 0.08 Å"}, "deep_in_B": {"N in place of O": {"distances_to_the_nearest_counter_ions_Å": [2.01, 2.07, 2.08, 3.2], "Bader_charge": -1.69}, "furthest_move_of_a_host_atom": "O, by 0.08 Å"}, "at_the_lowest_of_the_wall's_places": {"N in place of O": {"distances_to_the_nearest_counter_ions_Å": [2.02, 2.07, 2.1, 3.26], "Bader_charge": -1.69}, "furthest_move_of_a_host_atom": "O, by 0.09 Å"}}, "from_the_last_filled_level_to_the_first_empty_one_on_the_k-mesh_deep_in_A_deep_in_B_and_at_the_lowest_place_eV": {"about": "The charged sheet bends the bands across this cell, which can narrow these by 1 eV or more, and in a squat cell its images can widen them. So they're neither the crystal's gap nor a lone defect's level.", "r²SCAN+rVV10": [3.15, 3.14, 3.2], "HSE06": [3.99, 3.99, 4.04], "with_the_walls_and_no_defect": {"r²SCAN+rVV10": 4.58, "HSE06": 5.7}}, "structure_in_r²SCAN+rVV10": {"about": "The atoms within 3.9 Å of the defect at the lowest of the wall's places, in Å from it.", "atoms": ["N 0.000 0.000 0.000", "Hf 0.683 0.876 -1.684", "Hf 0.652 -1.712 0.957", "Zr -1.814 0.503 0.927", "O -0.600 -0.679 2.449", "O 0.028 -2.665 -0.769", "O 0.025 2.695 -0.771", "O 2.564 -1.299 0.034", "O -2.567 -1.294 -0.004", "O -0.575 -0.723 -2.788", "O -0.616 2.117 1.963", "O -2.526 1.387 -0.791", "O 2.561 1.375 -0.801", "O 1.910 -0.553 2.388", "Zr -1.807 -2.092 -1.725", "Zr 3.152 0.541 0.969", "O 1.877 1.988 1.940", "O 1.931 -0.518 -2.738", "Hf 0.617 0.892 3.303", "O -0.557 1.943 -3.128", "Hf 0.638 3.557 0.982", "O -0.626 -3.203 1.931"]}, "run_times": ["r²SCAN+rVV10 relaxation of the unit cell in our DFT code, with starts or steps proposed by the learned potential PET-MAD, and its Berry phases, 2 runs (12 atoms): 55 to 118 s each on 8 vCPUs (AMD EPYC).", "r²SCAN+rVV10 relaxations and elastic bands of a clean wall in our DFT code, with starts or steps proposed by the learned potential PET-MAD and a rough term for long-range fields (84 atoms): 1,960 s on 16 vCPUs (AMD EPYC).", "r²SCAN+rVV10 single points in our DFT code, with a search for lower electronic states, 3 runs (84 to 168 atoms): 310 to 2,346 s each on 16 vCPUs (AMD EPYC, Intel Xeon).", "r²SCAN+rVV10 relaxations and elastic bands of the clean wall in the defect's cell, in our DFT code, with starts or steps proposed by the learned potential PET-MAD (168 atoms): 2,421 s on 16 vCPUs (AMD EPYC).", "r²SCAN+rVV10 relaxations of the defect with the wall at one place, in our DFT code, with starts or steps proposed by the learned potential PET-MAD, 6 runs (168 atoms): 223 to 389 s each on 16 vCPUs (Intel Xeon).", "r²SCAN+rVV10 relaxations in our DFT code, where the defect's forms at the wall's places differed, from each other's: 8 s on 16 vCPUs (Intel Xeon).", "a search by the learned potential PET-MAD for forms of the defect with one anion moved far, and r²SCAN+rVV10 relaxations in our DFT code of any low ones, 6 runs: 103 to 221 s each on 16 vCPUs (AMD EPYC, Intel Xeon).", "r²SCAN+rVV10 elastic bands of one step of the wall, in our DFT code, with starts or steps proposed by the learned potential PET-MAD, 3 runs (168 atoms): 1,112 to 1,674 s each on 16 vCPUs (Intel Xeon).", "r²SCAN relaxation of the unit cell in our DFT code, with starts or steps proposed by the learned potential PET-MAD, and its Berry phases, 2 runs (12 atoms): 61 to 97 s each on 8 vCPUs (AMD EPYC).", "r²SCAN single points in our DFT code, with a search for lower electronic states, 2 runs (168 atoms): 679 to 1,546 s each on 16 vCPUs (Intel Xeon).", "PBEsol relaxation of the unit cell in our DFT code, with starts or steps proposed by the learned potential PET-MAD, and its Berry phases, 2 runs (12 atoms): 62 to 91 s each on 8 vCPUs (AMD EPYC).", "PBEsol single points in our DFT code, with a search for lower electronic states, 2 runs (168 atoms): 178 to 293 s each on 16 vCPUs (AMD EPYC).", "LDA relaxation of the unit cell in our DFT code, with starts or steps proposed by the learned potential PET-MAD, and its Berry phases, 2 runs (12 atoms): 55 to 94 s each on 8 vCPUs (AMD EPYC).", "LDA single points in our DFT code, with a search for lower electronic states, 2 runs (168 atoms): 146 to 515 s each on 16 vCPUs (AMD EPYC, Intel Xeon).", "HSE06 relaxation of the unit cell in our DFT code, with starts or steps proposed by the learned potential PET-MAD, 2 runs (12 atoms): 60 to 105 s each on 8 vCPUs (AMD EPYC).", "HSE06 single points in our DFT code, with a search for lower electronic states (168 atoms): 97 s on one H100.", "HSE06 single points in our DFT code, with a search for lower electronic states (168 atoms): 10,248 s on 16 vCPUs (Intel Xeon)."]}